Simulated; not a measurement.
{"formula": "CuGa3As2Te2", "space_group": "P-4m2", "property": "point defect", "of": {"defect": "N on Te's site"}, "method": {"name": "r²SCAN+rVV10 supercell at one k-point, searched from several starting structures in PBEsol, corrected for its size, and set against HSE06's band edges", "program": "VASP 6.6.1, with our DFT code for the band edges and the permittivity, and pydefect 0.10.1 for the correction", "known_error": "Twenty-four acceptors' levels were 0.26 eV from measured ones on average, and mostly too deep; formation energies were 0.5 eV off for Schottky and Frenkel pairs, nearly all in halides, and a like calculation of neutral oxygen vacancies was 0.8 eV off."}, "notes": ["Charges from +1 to −1 were calculated, in a supercell of 64 atoms whose images lie 11.6 Å apart. There, at one mean-value k-point, away from Γ, VASP relaxed eight defect structures with PBEsol, and then, with r²SCAN+rVV10, the best at each charge that the defect held. A relaxation stops, often at its first step in the second functional, once it is predicted to gain under 4 meV more in the first or 8 meV in the second, and that gain is counted. One that runs out of steps may have up to 50 meV left. The size correction (after Kumagai and Oba) uses a static permittivity of 12.3 to 12.5 by axis, from our DFT code's perturbation theory with r²SCAN. That functional gives this crystal a direct gap of only 0.42 eV, so the permittivity is a rough one, from a coarse k-mesh that avoids the points of high symmetry.", "N₂ is taken as no richer than at 1000 K and 1 bar, and all else is at 0 K.", "Only the nearest neighbours are listed, so longer bonds may be left out.", "The remaining notes are on the crystal's structure and ground state.", "r²SCAN+rVV10 puts Cu's and Ag's filled d levels too high, so such a compound's gap is typically 0.6 to 1.1 eV too narrow, and can close.", "With spin–orbit coupling a gap in r²SCAN+rVV10 is usually too narrow, so it needn't be nearer the real one than the gap without."], "values": {"host_band_gap_eV": 0.93, "stable_charges": [0, -1], "transition_levels": [{"charges": "0/-1", "above_valence_band_eV": 0.04, "below_conduction_band_eV": 0.9, "kind": "shallow acceptor"}], "formation_energy_with_fermi_level_at_valence_band_top_eV": {"0": 2.42, "-1": 2.46}, "formation_energy_with_fermi_level_in_mid_gap_eV": 1.99, "growth_for_these_energies": {"favours_the_defect": "most", "chemical_potentials_from_elements_at_0_K_eV": {"N": -1.03, "Te": -0.43}, "in_equilibrium_with": ["the phases into which the crystal would decompose, in its place", "N₂ gas at 1000 K and 1 bar", "solid CuGaTe₂ from the Materials Project", "solid Cu₃Ga from the Materials Project", "solid GaTe from the Materials Project"]}}, "structure": {"cell": {"a": 4.098, "c": 11.733}, "sites": [["Cu", "1a", 0, 0, 0], ["Ga", "1d", 0, 0, 0.5], ["Ga", "2f", 0.5, 0.5, 0.2653], ["As", "2g", 0, 0.5, 0.3822], ["Te", "2g", 0, 0.5, 0.8742]], "relaxed_in": "r²SCAN+rVV10", "starting_structure": "a calculated one, made by putting other elements into a structure from the Materials Project or the Crystallography Open Database and relaxing it with the learned potential PET-OMat"}, "ground_state": {"method": "r²SCAN+rVV10", "program": "our DFT code", "energy_above_hull_meV_per_atom": 16, "magnetic_order": "none"}, "notes_on_the_results": {"notes": ["Aligned by the mean electrostatic potential, HSE06's valence-band top lies 0.34 eV below r²SCAN+rVV10's, and its conduction-band bottom 0.20 eV above r²SCAN+rVV10's, whose gap is 0.40 eV with the supercell's settings. These values leave out spin–orbit coupling, which narrows the ground state's gap by 0.12 eV. Unless it is said below, a deep level stays put while those edges move, so its depth changes by that edge's shift.", "The level (0/−1) is shallow: no deeper state of its hole was found by a search that began in PBEsol, and a hydrogen-like model with a calculated band mass of 0.4 free-electron masses binds it by roughly 0.035 eV.", "At a charge of −1, it has 2 Ga at 1.94 Å and 2 Cu at 1.97 Å, where Te had 2 Cu at 2.53 Å and 2 Ga at 2.62 Å, and lies 0.3 Å off the site, and 2 Cu atoms have moved 0.8 Å towards the defect's site.", "These energies put the crystal 16 meV per atom above its competing phases of other formulas, which is within the functional's error, so it is taken as level with them, which narrows the chemical potentials' range or fixes them."]}, "run_times": {"this_property": ["Our DFT code, r²SCAN single point, 2 runs (8 atoms): 11 s (50 k-points) and 14 s (196 k-points) on 4 vCPUs (AMD EPYC).", "Our DFT code, r²SCAN single point with band energies, 3 runs (8 atoms): from 11 s (147 k-points, bands at 4 k-points) to 30 s (128 k-points, bands at 85 k-points) on 4 vCPUs (AMD EPYC), summing to 54 s.", "Our DFT code, HSE06 single point with band energies (8 atoms, 147 k-points, bands at 3 k-points): 2.0 min on 16 vCPUs (AMD EPYC).", "Our DFT code, HSE06 single point (8 atoms, 147 k-points): 60 s on 16 vCPUs (AMD EPYC).", "Our DFT code, r²SCAN DFPT permittivity and Born charges with their ground state (8 atoms, 50 k-points): 6.3 min on 4 vCPUs (AMD EPYC).", "Our DFT code, r²SCAN DFPT Γ-point phonons with their ground state (8 atoms, 50 k-points): 22 min on 4 vCPUs (AMD EPYC).", "pydefect, finite-size charge corrections, 7 runs: 2 to 3 s each on 4 vCPUs (AMD EPYC), summing to 15 s.", "Its runs, timed or not, include those on the perfect crystal, and any on an element, but not those behind its hull of competing phases."]}}